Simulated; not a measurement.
{"formula": "Ti4ZnSn", "space_group": "C2/m", "property": "magnetic ground state among collinear orders", "method": {"name": "r²SCAN", "program": "dft", "known_error": "On metals with no moment on V to Ni or in an f shell in our tests, it told rightly whether a magnet has a net moment or is an antiferromagnet in 4 of 7, gave moments to 7 of 18 that have no magnetic order, and made weak magnets' moments several times too large. Its competing phases and elements may have used any of our builds. Put on one zero, their energies agreed within 0.13 meV per atom in nine of ten, but about one magnetic run in fifty ended in another state."}, "notes": ["The moments are spins alone, and a site's is that within a sphere whose radius is about 0.4 of its atom's shortest bond.", "A label such as Ti1 counts that element's sites, in the structure's order.", "The values with spin–orbit coupling rest on a further run, with no atom moved and the spins started along c. All the others leave it out."], "caution": "Some of these results are doubtful; see the notes after them.", "values": {"magnetic_order": "antiferromagnetic", "kind_of_order_is_decided_in_this_method": false, "net_moment_μB_per_formula_unit": 0.0, "site_moments_μB": {"Ti1": [0.28, -0.28], "Ti2": [0.33, -0.33]}, "with_spin_orbit": {"sizes_of_spin_moments_μB": {"Ti": 0.3}}, "without_it_on_the_same_k_points": {"sizes_of_spin_moments_μB": {"Ti": 0.3}}, "list_of_orders": [{"order": "the ground state's order (spins opposed in all of the Ti2–Ti2 pairs at 2.75 Å, none of the Ti1–Ti2 pairs at 2.82 Å and none at 3.17 Å)", "energy_meV_per_magnetic_atom": -1.5}, {"order": "spins opposed in all of the Ti2–Ti2 pairs at 2.75 Å, none of the Ti1–Ti2 pairs at 2.82 Å and all at 3.17 Å", "energy_meV_per_magnetic_atom": -0.9}, {"order": "spins opposed in none of the Ti2–Ti2 pairs at 2.75 Å, all of the Ti1–Ti2 pairs at 2.82 Å and none at 3.17 Å (0.2 μB on Ti)", "energy_meV_per_magnetic_atom": -0.9}, {"order": "weak moments (0.1 μB on Ti)", "energy_meV_per_magnetic_atom": 0}]}, "structure": {"cell": {"a": 9.932, "b": 3.508, "c": 6.224, "beta": 107.67}, "sites": [["Ti", "4i", 0.3278, 0, 0.6795], ["Ti", "4i", 0.3359, 0, 0.1523], ["Zn", "2a", 0, 0, 0], ["Sn", "2c", 0, 0, 0.5]], "relaxed_in": "r²SCAN", "starting_structure": "a calculated one from the Alexandria database"}, "ground_state": {"method": "r²SCAN", "program": "dft", "energy_above_hull_meV_per_atom": 62}, "notes_on_the_results": {"notes": ["By their coarse meshes of k-points, the list's energies can be several meV off.", "The magnetic order is undecided, since the lowest states are too close to rank with confidence. The values are for one of them. Spins are opposed in all of the Ti2–Ti2 pairs at 2.76 Å and in none of the Ti1–Ti2 pairs at 2.80 Å. The spins form (001) layers 1.0 to 2.1 Å apart, two up and two down. Only some starts reach its moments, and DFT often gives such a metal moments that the real one lacks, so this one's may not be real.", "This is the lowest state found from 13 collinear starts. The list's distances and energies, per Ti, are from rougher runs with fewer k-points, on the structure relaxed from parallel spins. With the two compared states relaxed and with the full k-points, this state lies 2.1 meV per Ti below the state with weak moments. The list leaves out further states, from −0.3 up."]}}